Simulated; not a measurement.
{"formula": "Rb2PbInCl5", "space_group": "Cmc2_1", "property": "electric field gradients and quadrupole couplings", "method": {"name": "r²SCAN+rVV10", "program": "dft", "known_error": "In our tests on 74 crystals, 83 quadrupole couplings of various elements lay typically 10% from the measured ones, and within 25% four times in five, though small ones can be far off."}, "notes": ["The gradients are for atoms at rest. Vzz is the tensor's principal value of largest size. A coupling is the size of eQVzz/h, for the isotope's tabulated quadrupole moment Q (Stone, IAEA, INDC(NDS)-0833, 2021). A site's number counts its element's sites in the structure's order.", "Spin–orbit coupling is left out, which can move the gradients at and beside Pb and In. In our tests it moved some heavy elements' by next to nothing, and Bi's in Bi₂Se₃ by over half.", "We haven't compared a gradient at Pb with measurement, so the known error doesn't cover it.", "The remaining notes are on the crystal's structure and ground state.", "Without spin–orbit coupling, the gap in r²SCAN+rVV10 of a halide of Tl or Pb is typically about 10% too narrow.", "With spin–orbit coupling a gap in r²SCAN+rVV10 is usually too narrow, so it needn't be nearer the real one than the gap without."], "caution": "Some of these results are doubtful; see the notes after them.", "structure": {"cell": {"a": 4.271, "b": 21.849, "c": 12.222}, "sites": [["Rb", "4a", 0, 0.1161, 0], ["Rb", "4a", 0, 0.1208, 0.4236], ["Pb", "4a", 0, 0.2237, 0.7154], ["In", "4a", 0, 0.4956, 0.205], ["Cl", "4a", 0, 0.0918, 0.717], ["Cl", "4a", 0, 0.2903, 1.0577], ["Cl", "4a", 0, 0.2891, 0.3742], ["Cl", "4a", 0, 0.3535, 0.7137], ["Cl", "4a", 0, 0.4996, 0.9317]], "relaxed_in": "r²SCAN+rVV10", "starting_structure": "a calculated one from the Alexandria database"}, "values": {"sites": {"Rb1": {"Vzz_1e21_V_per_m2": -1.53, "asymmetry": 0.25, "isotope": "87Rb", "quadrupole_coupling_size_MHz": 4.94, "highest_NQR_line_MHz": 2.5}, "Rb2": {"Vzz_1e21_V_per_m2": -0.75, "asymmetry": 0.85, "isotope": "87Rb", "quadrupole_coupling_size_MHz": 2.43, "highest_NQR_line_MHz": 1.35}, "Pb": {"Vzz_1e21_V_per_m2": 6.76, "asymmetry": 0.66}, "In": {"Vzz_1e21_V_per_m2": -6.45, "asymmetry": 0.32, "isotope": "115In", "quadrupole_coupling_size_MHz": 120, "highest_NQR_line_MHz": 19.9}, "Cl1": {"Vzz_1e21_V_per_m2": -4.91, "asymmetry": 0.82, "Vzz_axis": "along c", "isotope": "35Cl", "quadrupole_coupling_size_MHz": 9.71, "highest_NQR_line_MHz": 5.37}, "Cl2": {"Vzz_1e21_V_per_m2": -5.21, "asymmetry": 0.2, "Vzz_axis": "at 80° to its shortest bond (to Pb)", "isotope": "35Cl", "quadrupole_coupling_size_MHz": 10.3, "highest_NQR_line_MHz": 5.17}, "Cl3": {"Vzz_1e21_V_per_m2": -5.05, "asymmetry": 0.19, "Vzz_axis": "at 79° to its shortest bond (to Pb)", "isotope": "35Cl", "quadrupole_coupling_size_MHz": 9.98, "highest_NQR_line_MHz": 5.02}, "Cl4": {"Vzz_1e21_V_per_m2": 4.15, "asymmetry": 0.19, "Vzz_axis": "along b (towards a neighbouring Pb)", "isotope": "35Cl", "quadrupole_coupling_size_MHz": 8.21, "highest_NQR_line_MHz": 4.13}, "Cl5": {"Vzz_1e21_V_per_m2": 3.9, "asymmetry": 0.29, "Vzz_axis": "along c (towards a neighbouring In)", "isotope": "35Cl", "quadrupole_coupling_size_MHz": 7.71, "highest_NQR_line_MHz": 3.91}}}, "ground_state": {"method": "r²SCAN+rVV10", "program": "dft", "energy_above_hull_meV_per_atom": 64, "magnetic_order": "none"}, "notes_on_the_results": {"notes": ["By Löwdin's projections, Cl1's p orbital along the axis of Vzz holds 1.93 electrons, and the two across it 1.78 each on average; Cl2's p orbital along the axis of Vzz holds 1.93 electrons, and the two across it 1.82 each on average; Cl3's p orbital along the axis of Vzz holds 1.93 electrons, and the two across it 1.82 each on average. These counts move charge from anions to cations, so they compare only between sites with like neighbours, and to about 0.03 electron. In our tests an imbalance of under 0.2 electron followed the gradient poorly.", "Where the asymmetry is near 1, Vzz's sign and axis say little.", "The remaining notes are on the crystal's structure and ground state.", "The crystal's relaxation moved far from the starting structure."]}, "run_times": {"this_property": ["r²SCAN+rVV10 single point with electric field gradients (18 atoms, 81 k-points): 18 s on 16 vCPUs (Intel Xeon).", "r²SCAN+rVV10 single point (18 atoms, 81 k-points): 16 s on 16 vCPUs (AMD EPYC).", "Together these used 9.1 vCPU-minutes."]}}